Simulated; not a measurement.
{"formula": "LiBa2ReN4", "space_group": "P2_1/m", "property": "surface energy and band edges", "of": {"face": "(0 0 1)", "termination": "Ba, with LiN at 0.40 Å beneath it as cut"}, "method": {"name": "r²SCAN on a slab, with HSE06 for the band edges that are marked so", "program": "dft", "known_error": "In our tests on ten faces, ionisation energies were on average 0.4 eV off in HSE06 and 0.8 in r²SCAN, and up to 1.1 and 1.7 too low (MgO), and seven faces' affinities 0.3 and 0.4 eV off on average, and up to 0.9 and 1.2; the surface energy is untested."}, "notes": ["The band edges are the crystal's own, and leave out the face's states in the gap.", "The cut breaks 15.3 Ba–N (2.98 to 3.01 Å) and 5.1 Li–N (2.07 Å) bonds per nm², for the two new faces together.", "The slab is bare and stoichiometric. A learned potential (PET-OMat) chose its cut and starting positions, from which r²SCAN relaxed it, with its middle held. A reconstruction may have been missed.", "The values leave out spin–orbit coupling.", "The remaining notes are on the crystal's structure and ground state.", "The gap in r²SCAN is typically 20 to 30% too narrow, by our tests."], "caution": "Some of these results are doubtful; see the notes after them.", "structure": {"cell": {"a": 6.54, "b": 6.002, "c": 7.485, "beta": 109.71}, "sites": [["Li", "2e", 0.15, 0.25, 0.3644], ["Ba", "2e", 0.6912, 0.25, 0.4217], ["Ba", "2e", 0.7647, 0.25, 0.946], ["Re", "2e", 0.2073, 0.25, 0.7861], ["N", "2e", 0.3727, 0.25, 0.0337], ["N", "2e", 0.3793, 0.25, 0.6343], ["N", "4f", 0.032, 0.0077, 0.7347]], "relaxed_in": "r²SCAN", "starting_structure": "a calculated one from the Materials Project", "slab": {"atoms": 48, "thickness_A": 21.1, "surface_cell": {"a": 6.0, "b": 6.54, "gamma": 90.0}}}, "values": {"surface_energy_J_per_m2": 0.66, "ionisation_energy_eV": 3.19, "electron_affinity_eV": 1.0, "ionisation_energy_hse06_eV": 3.61, "electron_affinity_hse06_eV": 0.78, "gap_at_face_eV": 2.04, "filled_surface_states_above_valence_top_eV": 0.14, "tensile_surface_stress_averaged_over_directions_N_per_m": -0.4, "outer_atoms_move_out_from_slab_middle_A": {"Ba": -0.24}}, "ground_state": {"method": "r²SCAN", "program": "dft", "energy_above_hull_meV_per_atom": 0, "magnetic_order": "none"}, "notes_on_the_results": {"notes": ["Relaxing moves Li atoms by up to 1.1 Å, so the values are of a face that has rearranged, and may no longer end as it was cut.", "The surface stress isn't converged with thickness: a thinner slab gives -0.1 N/m."]}, "run_times": {"this_property": ["The learned potential PET-OMat, first guess at the structure, which DFT may not use (16 atoms): 7 s on 4 vCPUs (Intel Xeon).", "The learned potential PET-OMat, screening and relaxations of candidate slabs, 3 runs (at most 128 atoms): from 73 s (1 face) to 9.0 min (13 faces) on 16 vCPUs (AMD EPYC), summing to 12 min.", "r²SCAN relaxation in a fixed cell, 6 runs (cell with vacuum): from 17 s (32 atoms, 9 k-points, 6 steps) to 30 s (48 atoms, 9 k-points, 8 steps) on 16 vCPUs (Intel Xeon), summing to 2.5 min.", "r²SCAN single point, 5 runs (cell with vacuum): from 14 s (32 atoms, 12 k-points) to 37 s (48 atoms, 16 k-points) on 16 vCPUs (Intel Xeon), summing to 2.1 min.", "r²SCAN single point, 7 runs: from 15 s (16 atoms, 48 k-points) to 53 s (32 atoms, 12 k-points, cell with vacuum) on 4 vCPUs (Intel Xeon), summing to 3.0 min.", "r²SCAN single point with band energies, 3 runs (48 atoms, bands at 16 k-points, cell with vacuum): from 43 s (12 k-points) to 62 s (16 k-points) on 16 vCPUs (Intel Xeon), summing to 2.7 min.", "r²SCAN single point with band energies, 2 runs (16 atoms, bands at 1 k-point): 9 s (24 k-points) and 15 s (36 k-points) on 4 vCPUs (Intel Xeon).", "HSE06 single point with band energies (16 atoms, 36 k-points, bands at 2 k-points): 22 s on 16 vCPUs (Intel Xeon).", "HSE06 single point, 3 runs (32 atoms, 4 k-points, cell with vacuum): 29 to 42 s each on 16 vCPUs (Intel Xeon), summing to 1.8 min.", "Together these used 5.9 vCPU-hours.", "These runs were for 3 cuts of its faces together."]}}